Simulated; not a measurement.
{"series": "Loss of SH from M(SH)4 as a radical, in the gas", "what_changes": "the central atom, M", "about": "These values are gathered from the members' own records, and the series may have further members that aren't given here. A pair of members is compared in the methods that have both. The methods disagree on it if two put it in opposite orders, each by more than any stated margin, and it's otherwise too close to tell if one is within that margin. Signs are counted likewise. A percentage is null where the mean size is within the margin. Agreement between methods doesn't show that they're right.", "quantities": [{"quantity": "the reaction's enthalpy at 298 K, in kJ/mol", "methods_and_checks": [{"for": ["Ti(SH)4", "Zr(SH)4", "Hf(SH)4", "V(SH)4"], "about": "Single points, in Gaussian bases, on PBE0-D3(BJ) structures, with shared vibrational and spin–orbit terms. CCSD(T) is in a triple-zeta basis, with MP2's correction to quadruple zeta. A member may never have been made. The check that follows covers only the members that are marked as within it. On 30 measured transition metals' bond enthalpies (nearly all to F, Cl or methyl, and none of them to Zr or Hf), ωB97M-V is off by a mean of 18 kJ/mol (4.8%), and passes the marks that were set beforehand."}, {"for": ["Si(SH)4", "Ge(SH)4", "Sn(SH)4"], "about": "Single points, in Gaussian bases, on PBE0-D3(BJ) structures, with shared vibrational and spin–orbit terms. CCSD(T) is in a triple-zeta basis, with MP2's correction to quadruple zeta. A member may never have been made. The check that follows covers only the members that are marked as within it. On 36 measured main-group bond enthalpies (nearly all to H, halogens or alkyls, and none of them to Ga or In), ωB97M-V is off by a mean of 10 kJ/mol (3.1%), and passes the marks that were set beforehand."}], "members": [{"member": "Ti(SH)4", "note": "ωB97M-V's reaction energy is 31 kJ/mol below CCSD(T)'s 316 (both electronic), so the main value is unsure.", "ωB97M-V": 276.8, "PBE0-D3(BJ)": 295.2, "r²SCAN-D4": 319.0, "ωB97M(2)": 312.2, "CCSD(T)": 307.7}, {"member": "Zr(SH)4", "ωB97M-V": 368.3, "PBE0-D3(BJ)": 370.6, "r²SCAN-D4": 370.5, "ωB97M(2)": 372.9, "CCSD(T)": 369.4}, {"member": "Hf(SH)4", "ωB97M-V": 397.3, "PBE0-D3(BJ)": 396.3, "r²SCAN-D4": 394.4, "ωB97M(2)": 401.3, "CCSD(T)": 396.9}, {"member": "V(SH)4", "note": "ωB97M-V's reaction energy is 35 kJ/mol below CCSD(T)'s 276 (both electronic), so the main value is unsure. CCSD(T) is unsure for V(SH)3, whose T1 diagnostic is 0.060.", "ωB97M-V": 232.4, "PBE0-D3(BJ)": 251.5, "r²SCAN-D4": 282.7, "ωB97M(2)": 288.5, "CCSD(T)": 267.1}, {"member": "Si(SH)4", "ωB97M-V": 367.3, "PBE0-D3(BJ)": 353.0, "r²SCAN-D4": 344.0, "ωB97M(2)": 366.9, "CCSD(T)": 358.9}, {"member": "Ge(SH)4", "ωB97M-V": 299.0, "PBE0-D3(BJ)": 295.5, "r²SCAN-D4": 285.1, "ωB97M(2)": 307.7, "CCSD(T)": 302.2}, {"member": "Sn(SH)4", "ωB97M-V": 283.6, "PBE0-D3(BJ)": 277.3, "r²SCAN-D4": 267.4, "ωB97M(2)": 289.0, "CCSD(T)": 281.5}], "agreement": {"margin": 4.0, "all methods": {"on_each_member's_sign": {"agree": 7, "disagree": 0}, "on_each_pair's_order": {"agree": 16, "disagree": 3, "too_close_to_tell": 2}}, "PBE0-D3(BJ) against ωB97M-V": {"on_each_member's_sign": {"agree": 7, "disagree": 0}, "on_each_pair's_order": {"agree": 18, "disagree": 1, "too_close_to_tell": 2}, "mean_difference": 2.1, "mean_absolute_difference_as_percent_of_the_mean_size": 2.9, "mean_absolute_difference_in_changes_between_members_as_percent_of_their_mean_size": 20.4}, "r²SCAN-D4 against ωB97M-V": {"on_each_member's_sign": {"agree": 7, "disagree": 0}, "on_each_pair's_order": {"agree": 16, "disagree": 3, "too_close_to_tell": 2}, "mean_difference": 5.49, "mean_absolute_difference_as_percent_of_the_mean_size": 6.8, "mean_absolute_difference_in_changes_between_members_as_percent_of_their_mean_size": 46.5}, "ωB97M(2) against ωB97M-V": {"on_each_member's_sign": {"agree": 7, "disagree": 0}, "on_each_pair's_order": {"agree": 17, "disagree": 2, "too_close_to_tell": 2}, "mean_difference": 16.3, "mean_absolute_difference_as_percent_of_the_mean_size": 5.2, "mean_absolute_difference_in_changes_between_members_as_percent_of_their_mean_size": 31.0}, "CCSD(T) against ωB97M-V": {"on_each_member's_sign": {"agree": 7, "disagree": 0}, "on_each_pair's_order": {"agree": 18, "disagree": 2, "too_close_to_tell": 1}, "mean_difference": 8.43, "mean_absolute_difference_as_percent_of_the_mean_size": 3.6, "mean_absolute_difference_in_changes_between_members_as_percent_of_their_mean_size": 26.1}}}, {"quantity": "the length of the bond that breaks, in Å", "methods_and_checks": ["Relaxed in PBE0-D3(BJ), in the DFT code. On 33 measured gas-phase bond lengths, PBE0-D3(BJ) is off by a mean of 0.009 Å (0.5%), and passes the marks that were set beforehand."], "members": [{"member": "Ti(SH)4", "PBE0-D3(BJ)": 2.269}, {"member": "Zr(SH)4", "PBE0-D3(BJ)": 2.423}, {"member": "Hf(SH)4", "PBE0-D3(BJ)": 2.408}, {"member": "V(SH)4", "PBE0-D3(BJ)": 2.211}, {"member": "Si(SH)4", "PBE0-D3(BJ)": 2.127}, {"member": "Ge(SH)4", "PBE0-D3(BJ)": 2.213}, {"member": "Sn(SH)4", "PBE0-D3(BJ)": 2.394}]}]}